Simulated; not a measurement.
{"material": "amorphous SiO₂/largely crystalline HfO₂ with an oxide layer of 75% Ag and 25% Be", "family": "dipole layers between amorphous silica and largely crystalline hafnia", "design": {"dopant": "Be", "codopant": "Ag", "share": 75}, "added_cations_1e14_per_cm2": {"Ag": 5.44, "Be": 1.81}, "method": "Learned potentials made this structure. NEP89 quenched the two films, and PET-MAD relaxed them, and then, with every mass set to 25 u, melted the middle of the stack at 5000 K, held it at 3200 K for 4.5 ps, cooled it to 1400 K in 9 ps and then to 100 K, and relaxed it. r²SCAN at 500 eV (PAW, Γ point, dipole correction) then relaxed it for up to 12 steps, towards 0.12 eV/Å. Atoms tagged 0 stayed where the potentials put them, and those tagged 2 moved as one body. The undoped stacks' and crystalline oxides' values were calculated beforehand in the DFT code, with the same PAW files. A threshold shift is the vacuum step of a blank, which is the same stack with a layer of HfO₂, less this stack's.", "check_against_measurements": "This method missed its check: for six elements, differences between mean shifts were 0.32 V off, where 0.25 was allowed and predicting no change gives 0.44. That supports a large change's direction, and not its size. The other quantities are unchecked. No measured shift was compared for Ag. No measured shift was compared for Be.", "limits": "There is no silicon channel, gate metal or fixed charge, and the layer was put at the interface by hand. The potentials have no explicit long-range electrostatics. PET-MAD's energies favour large dipoles more than r²SCAN's do, so it probably exaggerates differences between layers. The slab's free faces can set its gap. The melt's height is fixed by an assumed volume for each oxide, which the added thickness mostly repeats.", "note": "This is one small glass. Its step scatters from glass to glass by 0.6 to 1.2 V, depending on the layer, so only the mean of many is a prediction. A state's shares are as the DFT code divides it among the atoms, and another division would give other shares.", "zero_of_the_shifts": "The blank only adds HfO₂ to HfO₂, which should shift nothing, yet its vacuum step lies 0.26 ± 0.05 V from that of the stack with no layer, for an unknown cause. So the zero of these shifts is unsure by about that much, and those from the blank were mostly more negative than the measured ones.", "threshold_shift_of_all_cells_V": {"mean": -0.872, "standard_error": 0.078, "cells": 122, "mean_from_the_stack_with_no_layer": -0.612}, "r2SCAN": {"vacuum_step_hafnia_less_silica_eV": -1.775, "slab_gap_eV": 2.495, "highest_filled_state_shares": {"Si": 0.03, "O": 0.43, "Hf": 0.01, "Be": 0.0, "Ag": 0.54}, "lowest_empty_state_shares": {"Si": 0.04, "O": 0.46, "Hf": 0.1, "Be": 0.01, "Ag": 0.4}, "threshold_shift_V": 0.356, "largest_force_left_eV_per_angstrom": 0.561, "dopants": {"Ag": {"effective_coordination_number": 2.81, "oxygen_bond_angstrom": 2.244, "share_of_its_oxygens_on_Si": 0.83, "share_of_its_oxygens_on_Hf": 0.33}, "Be": {"effective_coordination_number": 2.97, "oxygen_bond_angstrom": 1.571, "share_of_its_oxygens_on_Si": 0.17, "share_of_its_oxygens_on_Hf": 0.83}}, "Si_O_Si_bridges": 41, "oxygens_on_one_Si": 14, "O_O_bonds": 0}, "structure_from_the_learned_potentials": {"cell_angstrom": [10.5, 10.5, 28.0], "elements": "Si O O Si Si Si Si O O Si Si O Si O O O O O O Si O O Si O O O O Si O Si O Si O O O O O O Si O O O Si O Si O Si Si O Si O Si Si O O Si O O O O O O O Si O Si O O O O O O O O O Hf Hf Hf O O O Hf O Hf O Hf O Hf Hf Hf O O O Hf O O Hf Hf O O Hf Hf O O O Hf O O Hf O O Hf O O O O O Hf Hf O O Hf O O Hf O O Hf Hf O O O O O O O O O O O Hf O O O Be Ag Ag Ag Ag O O Be Ag O O O Ag", "tags": "0001100000110101011101100110010111110111010011111000110111100100101010101212122222122221221121121121212111221112112121221122122221112112112111221111111111111", "positions_angstrom": [[0.76, 0.581, 5.776], [4.452, 4.374, 7.942], [8.65, 3.185, 6.665], [4.77, 4.997, 14.047], [9.652, 4.674, 10.461], [4.683, 7.5, 6.476], [5.706, 1.906, 5.869], [0.191, 9.733, 6.483], [2.17, 0.05, 5.124], [8.631, 1.666, 6.076], [6.036, 7.277, 10.37], [4.598, 6.625, 10.069], [9.533, 9.768, 7.626], [8.992, 4.171, 15.121], [4.379, 6.017, 5.863], [10.236, 3.287, 11.101], [1.183, 1.844, 6.702], [10.097, 0.702, 11.376], [8.284, 4.873, 11.347], [7.06, 1.078, 13.067], [5.341, 3.475, 5.604], [6.098, 10.388, 8.972], [6.212, 8.498, 18.067], [3.704, 10.429, 7.379], [3.813, 7.754, 7.832], [5.62, 8.79, 10.777], [0.086, 6.005, 10.608], [9.352, 4.511, 7.269], [2.787, 3.875, 5.966], [2.043, 6.457, 14.167], [4.206, 8.718, 5.485], [7.336, 5.58, 12.483], [10.243, 9.893, 9.081], [6.791, 6.888, 11.718], [7.965, 10.405, 13.7], [6.275, 0.634, 11.658], [7.197, 1.58, 5.326], [8.119, 9.635, 10.576], [3.234, 4.316, 9.059], [5.496, 7.148, 17.436], [8.646, 0.603, 7.319], [3.544, 3.954, 10.554], [1.56, 3.396, 6.913], [2.054, 3.38, 8.458], [3.284, 7.07, 9.22], [5.952, 4.811, 12.879], [0.94, 7.255, 11.206], [9.687, 2.112, 12.115], [2.199, 7.831, 10.235], [7.62, 7.162, 7.624], [9.89, 1.242, 5.083], [4.726, 0.668, 8.409], [6.557, 10.066, 10.467], [0.003, 2.267, 13.465], [8.622, 8.436, 7.621], [9.728, 9.823, 10.612], [7.072, 6.978, 9.15], [3.917, 1.104, 9.701], [5.594, 5.153, 15.419], [9.582, 4.357, 8.865], [0.354, 4.46, 6.634], [10.456, 8.559, 11.343], [4.675, 0.869, 5.149], [4.265, 4.461, 6.318], [8.097, 2.2, 12.442], [3.661, 10.243, 5.754], [2.47, 5.755, 8.86], [8.454, 5.859, 7.04], [1.347, 5.119, 14.841], [5.608, 1.663, 7.486], [5.908, 1.603, 14.054], [6.298, 7.531, 6.737], [10.377, 4.94, 19.226], [6.724, 1.489, 22.914], [10.269, 8.467, 19.187], [5.286, 1.488, 21.389], [5.965, 1.332, 17.5], [0.042, 4.983, 21.385], [6.398, 10.237, 21.102], [9.169, 4.982, 22.853], [3.872, 6.743, 20.909], [0.036, 1.487, 21.386], [2.468, 9.791, 16.434], [5.284, 8.489, 21.394], [3.87, 10.241, 20.906], [7.872, 10.236, 22.487], [9.131, 3.228, 20.901], [3.783, 6.903, 18.837], [7.874, 6.735, 22.487], [7.875, 3.232, 22.485], [3.662, 6.218, 13.961], [1.606, 7.756, 15.044], [3.913, 8.493, 22.867], [1.388, 4.984, 17.762], [0.078, 6.624, 17.274], [9.124, 6.738, 20.902], [1.38, 8.344, 17.182], [9.245, 10.193, 18.718], [1.472, 8.488, 22.914], [4.213, 1.289, 16.357], [2.622, 6.738, 22.491], [9.195, 3.124, 18.683], [6.407, 3.236, 21.093], [7.972, 1.494, 18.031], [7.794, 8.357, 18.505], [4.011, 3.409, 18.83], [1.158, 3.235, 21.094], [6.73, 4.984, 22.914], [2.262, 1.142, 17.002], [2.656, 5.096, 19.271], [5.138, 5.16, 19.121], [2.623, 3.235, 22.488], [2.576, 8.636, 18.917], [2.631, 3.35, 17.436], [1.151, 6.737, 21.101], [3.178, 0.658, 12.952], [1.149, 10.238, 21.1], [9.05, 6.584, 18.509], [2.619, 10.239, 22.491], [9.165, 8.487, 22.857], [8.086, 6.176, 13.796], [6.327, 5.249, 17.247], [3.914, 1.488, 22.863], [3.88, 3.234, 20.905], [3.856, 1.793, 14.364], [6.399, 6.738, 21.103], [1.478, 4.985, 22.914], [0.036, 8.488, 21.387], [5.29, 4.985, 21.39], [1.88, 2.033, 15.227], [5.164, 1.603, 19.247], [10.217, 1.402, 19.287], [9.121, 10.238, 20.9], [10.418, 10.038, 17.104], [0.038, 3.346, 17.157], [6.725, 8.487, 22.917], [2.609, 6.611, 17.241], [5.595, 3.34, 17.408], [1.472, 1.491, 22.915], [5.199, 8.506, 19.344], [0.279, 3.448, 15.034], [8.009, 6.252, 16.608], [3.918, 4.986, 22.859], [9.164, 1.482, 22.86], [8.406, 5.556, 15.215], [3.119, 9.903, 11.092], [7.928, 8.31, 13.741], [9.342, 10.369, 15.315], [5.06, 2.636, 11.338], [7.914, 4.731, 18.576], [2.6, 0.964, 18.926], [2.902, 10.103, 19.562], [2.317, 9.506, 13.931], [3.883, 3.666, 13.877], [1.491, 6.78, 12.639], [6.149, 9.846, 17.224], [2.097, 2.092, 10.892]]}, "structure_after_r2SCAN": {"cell_angstrom": [10.5, 10.5, 28.0], "elements": "Si O O Si Si Si Si O O Si Si O Si O O O O O O Si O O Si O O O O Si O Si O Si O O O O O O Si O O O Si O Si O Si Si O Si O Si Si O O Si O O O O O O O Si O Si O O O O O O O O O Hf Hf Hf O O O Hf O Hf O Hf O Hf Hf Hf O O O Hf O O Hf Hf O O Hf Hf O O O Hf O O Hf O O Hf O O O O O Hf Hf O O Hf O O Hf O O Hf Hf O O O O O O O O O O O Hf O O O Be Ag Ag Ag Ag O O Be Ag O O O Ag", "tags": "0001100000110101011101100110010111110111010011111000110111100100101010101212122222122221221121121121212111221112112121221122122221112112112111221111111111111", "positions_angstrom": [[0.76, 0.581, 5.776], [4.452, 4.374, 7.942], [8.65, 3.185, 6.665], [5.12, 4.821, 13.848], [9.811, 4.702, 10.403], [4.683, 7.5, 6.476], [5.706, 1.906, 5.869], [0.191, 9.733, 6.483], [2.17, 0.05, 5.124], [8.631, 1.666, 6.076], [6.103, 7.32, 10.421], [4.642, 6.727, 10.115], [9.533, 9.768, 7.626], [9.767, 4.027, 14.59], [4.379, 6.017, 5.863], [10.489, 3.403, 11.087], [1.183, 1.844, 6.702], [10.188, 0.744, 11.108], [8.381, 4.815, 11.132], [7.568, 1.003, 13.042], [5.341, 3.475, 5.604], [6.088, 10.406, 9.041], [7.152, 8.3, 17.508], [3.704, 10.429, 7.379], [3.813, 7.754, 7.832], [5.784, 8.833, 10.926], [0.145, 6.088, 10.54], [9.352, 4.511, 7.269], [2.787, 3.875, 5.966], [2.52, 6.374, 13.896], [4.206, 8.718, 5.485], [7.55, 5.487, 12.323], [10.357, 9.789, 9.016], [6.855, 6.805, 11.732], [8.522, 10.244, 13.357], [6.657, 0.749, 11.656], [7.197, 1.58, 5.326], [8.233, 9.574, 10.46], [3.252, 4.275, 9.071], [6.406, 6.957, 16.938], [8.646, 0.603, 7.319], [3.692, 3.932, 10.545], [1.56, 3.396, 6.913], [2.054, 3.38, 8.458], [3.336, 7.077, 9.228], [6.292, 4.556, 12.72], [1.048, 7.28, 11.156], [10.053, 2.107, 11.958], [2.25, 7.905, 10.175], [7.62, 7.162, 7.624], [9.89, 1.242, 5.083], [4.726, 0.668, 8.409], [6.693, 10.091, 10.491], [0.686, 2.017, 13.081], [8.622, 8.436, 7.621], [9.835, 9.792, 10.538], [7.084, 7.01, 9.158], [3.92, 1.176, 9.672], [5.912, 5.059, 15.214], [9.582, 4.357, 8.865], [0.354, 4.46, 6.634], [10.577, 8.59, 11.376], [4.675, 0.869, 5.149], [4.265, 4.461, 6.318], [8.556, 2.223, 12.573], [3.661, 10.243, 5.754], [2.522, 5.742, 8.96], [8.454, 5.859, 7.04], [2.01, 5.022, 14.708], [5.608, 1.663, 7.486], [6.604, 1.346, 14.317], [6.298, 7.531, 6.737], [11.291, 4.714, 18.677], [7.743, 1.281, 22.339], [11.27, 8.375, 18.617], [6.305, 1.28, 20.813], [6.769, 1.082, 16.774], [1.06, 4.775, 20.809], [7.417, 10.028, 20.526], [10.188, 4.774, 22.277], [4.891, 6.535, 20.334], [1.055, 1.279, 20.81], [3.119, 9.84, 16.262], [6.302, 8.281, 20.819], [4.889, 10.033, 20.331], [8.89, 10.028, 21.911], [10.149, 3.019, 20.326], [4.712, 6.7, 18.289], [8.893, 6.527, 21.911], [8.893, 3.024, 21.909], [4.088, 6.065, 13.538], [2.218, 7.707, 14.766], [4.931, 8.285, 22.291], [2.269, 4.859, 17.214], [0.897, 6.478, 16.825], [10.143, 6.529, 20.326], [2.198, 8.243, 16.906], [10.01, 10.012, 18.197], [2.491, 8.28, 22.338], [4.858, 1.195, 16.314], [3.64, 6.529, 21.916], [9.991, 2.894, 18.197], [7.426, 3.028, 20.518], [8.858, 1.25, 17.611], [8.726, 8.17, 18.001], [4.834, 2.933, 18.224], [2.176, 3.027, 20.518], [7.748, 4.775, 22.339], [2.435, 1.078, 16.917], [3.601, 4.916, 18.659], [6.048, 4.898, 18.585], [3.642, 3.027, 21.912], [3.571, 8.496, 18.497], [3.275, 3.1, 16.989], [2.169, 6.529, 20.525], [3.966, 0.473, 12.858], [2.167, 10.03, 20.525], [9.906, 6.334, 18.02], [3.638, 10.03, 21.915], [10.183, 8.279, 22.281], [8.455, 6.024, 13.546], [7.126, 4.997, 16.796], [4.933, 1.28, 22.287], [4.898, 3.026, 20.33], [4.412, 1.587, 14.363], [7.418, 6.53, 20.527], [2.496, 4.777, 22.338], [1.054, 8.28, 20.811], [6.309, 4.777, 20.814], [2.444, 1.719, 14.979], [6.198, 1.326, 18.678], [11.292, 1.188, 18.643], [10.139, 10.03, 20.324], [11.148, 10.028, 16.589], [0.769, 3.05, 16.65], [7.743, 8.278, 22.341], [3.428, 6.546, 16.767], [6.523, 3.092, 16.87], [2.49, 1.283, 22.34], [6.171, 8.365, 18.791], [1.026, 3.266, 14.626], [8.825, 6.015, 16.171], [4.937, 4.778, 22.283], [10.183, 1.274, 22.284], [9.161, 5.39, 14.771], [3.16, 9.966, 10.92], [8.295, 8.167, 13.606], [10.058, 10.206, 14.792], [5.426, 2.656, 11.007], [8.79, 4.509, 18.124], [3.606, 0.969, 18.574], [3.95, 10.001, 19.023], [2.964, 9.376, 13.7], [4.284, 3.447, 13.785], [1.7, 6.657, 12.495], [7.133, 9.589, 16.572], [2.621, 2.236, 11.529]]}, "run_times": ["melt and quench of 2 cells with the learned potential PET-MAD, 64 runs (157 atoms): 2,013 to 5,368 s each on 4 vCPUs (AMD EPYC, Intel Xeon).", "r²SCAN relaxation, 124 runs (157 atoms): 107 to 749 s each on 16 vCPUs (AMD EPYC, Intel Xeon).", "HSE06 single point, 4 runs (157 atoms): 592 to 692 s each on 16 vCPUs (AMD EPYC)."]}